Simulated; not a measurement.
{"material": "amorphous SiO₂/largely crystalline HfO₂ with an oxide layer of 50% In and 50% U", "family": "dipole layers between amorphous silica and largely crystalline hafnia", "design": {"dopant": "U", "codopant": "In", "share": 50}, "added_cations_1e14_per_cm2": {"In": 3.63, "U": 3.63}, "method": "Learned potentials made this structure. NEP89 quenched the two films, and PET-MAD relaxed them, and then, with every mass set to 25 u, melted the middle of the stack at 5000 K, held it at 3200 K for 4.5 ps, cooled it to 1400 K in 9 ps and then to 100 K, and relaxed it. r²SCAN at 500 eV (PAW, Γ point, dipole correction) then relaxed it for up to 12 steps, towards 0.12 eV/Å. Atoms tagged 0 stayed where the potentials put them, and those tagged 2 moved as one body. The undoped stacks' and crystalline oxides' values were calculated beforehand in the DFT code, with the same PAW files. A threshold shift is the vacuum step of a blank, which is the same stack with a layer of HfO₂, less this stack's.", "check_against_measurements": "This method missed its check: for six elements, differences between mean shifts were 0.32 V off, where 0.25 was allowed and predicting no change gives 0.44. That supports a large change's direction, and not its size. The other quantities are unchecked. No measured shift was compared for In. No measured shift was compared for U.", "limits": "There is no silicon channel, gate metal or fixed charge, and the layer was put at the interface by hand. The potentials have no explicit long-range electrostatics. PET-MAD's energies favour large dipoles more than r²SCAN's do, so it probably exaggerates differences between layers. The slab's free faces can set its gap. The melt's height is fixed by an assumed volume for each oxide, which the added thickness mostly repeats.", "note": "This is one small glass. Its step scatters from glass to glass by 0.6 to 1.2 V, depending on the layer, so only the mean of many is a prediction. A state's shares are as the DFT code divides it among the atoms, and another division would give other shares.", "zero_of_the_shifts": "The blank only adds HfO₂ to HfO₂, which should shift nothing, yet its vacuum step lies 0.26 ± 0.05 V from that of the stack with no layer, for an unknown cause. So the zero of these shifts is unsure by about that much, and those from the blank were mostly more negative than the measured ones. This layer's mean shift is negative from the blank and positive from the stack with no layer, so the calculation doesn't show which way it moves a threshold.", "threshold_shift_of_all_cells_V": {"mean": -0.14, "standard_error": 0.062, "cells": 125, "mean_from_the_stack_with_no_layer": 0.115}, "r2SCAN": {"vacuum_step_hafnia_less_silica_eV": -0.663, "slab_gap_eV": 1.099, "highest_filled_state_shares": {"O": 0.95, "Si": 0.0, "Hf": 0.05, "In": 0.0, "U": 0.0}, "lowest_empty_state_shares": {"O": 0.1, "Si": 0.0, "Hf": 0.0, "In": 0.0, "U": 0.89}, "threshold_shift_V": -0.363, "largest_force_left_eV_per_angstrom": 0.075, "dopants": {"In": {"effective_coordination_number": 4.61, "oxygen_bond_angstrom": 2.117, "share_of_its_oxygens_on_Si": 0.27, "share_of_its_oxygens_on_Hf": 0.6}, "U": {"effective_coordination_number": 4.36, "oxygen_bond_angstrom": 2.009, "share_of_its_oxygens_on_Si": 0.44, "share_of_its_oxygens_on_Hf": 0.17}}, "Si_O_Si_bridges": 40, "oxygens_on_one_Si": 16, "O_O_bonds": 0}, "structure_from_the_learned_potentials": {"cell_angstrom": [10.5, 10.5, 30.0], "elements": "O Si O Si O O O O O O Si O Si O O O O Si O Si O O O Si O O Si O O O O Si Si Si O O Si O Si O O O O O O O Si Si Si O Si O Si Si O Si O O O O Si O Si Si O O O O O O Si O O Hf O O O O O O O Hf O O Hf O O Hf Hf Hf Hf O O O O O Hf O O O O O Hf O Hf Hf Hf O Hf O Hf Hf O O O Hf O Hf Hf O O O O Hf O O O O O O Hf O O Hf O O Hf O O Hf Hf O O O O O O In O O U O In O U O O In O In U O O O O O O O O U", "tags": "10001100010110110101101110011001111100011100111000100111100001000000010011211212221112221112221121211221212112211211211221221222211222112112221111111111111111111111111111", "positions_angstrom": [[1.158, 3.095, 10.48], [8.499, 0.38, 6.548], [6.005, 5.307, 8.141], [9.253, 5.872, 7.084], [4.482, 4.039, 10.026], [6.987, 3.583, 10.006], [2.183, 1.842, 8.329], [8.112, 10.235, 7.992], [0.698, 2.908, 6.409], [6.186, 9.03, 9.396], [9.8, 2.844, 7.256], [8.842, 4.536, 12.653], [0.966, 1.846, 9.459], [5.594, 0.103, 7.522], [3.004, 3.499, 12.252], [9.15, 9.891, 11.857], [1.512, 9.627, 7.998], [6.421, 8.381, 10.843], [10.091, 1.973, 8.592], [9.2, 7.321, 9.881], [3.143, 5.888, 11.155], [7.318, 10.379, 5.536], [6.831, 1.029, 9.784], [4.008, 4.563, 11.484], [10.401, 5.243, 15.266], [7.854, 5.862, 6.251], [1.434, 7.113, 6.234], [0.916, 8.956, 12.06], [2.895, 8.255, 9.988], [1.994, 0.681, 5.969], [9.397, 4.352, 7.622], [0.05, 9.699, 10.959], [1.398, 4.947, 15.799], [1.376, 3.534, 12.037], [5.885, 2.032, 11.946], [6.358, 9.501, 12.006], [5.011, 2.874, 6.334], [5.503, 6.865, 6.033], [4.252, 7.87, 6.041], [7.818, 7.56, 10.705], [3.524, 7.938, 12.796], [0.764, 0.52, 10.371], [9.069, 6.907, 8.347], [4.816, 9.271, 5.325], [10.098, 8.666, 9.81], [5.234, 7.296, 10.968], [1.518, 7.965, 15.938], [2.5, 8.381, 8.39], [2.096, 2.129, 6.725], [8.59, 2.023, 6.526], [3.631, 7.429, 11.24], [5.71, 4.23, 5.752], [5.738, 3.947, 9.017], [9.932, 5.698, 12.227], [9.306, 6.908, 13.108], [7.09, 2.188, 10.856], [0.894, 5.044, 12.405], [1.685, 7.072, 7.854], [0.053, 6.23, 6.116], [9.991, 10.393, 6.242], [1.025, 9.971, 6.468], [5.445, 9.632, 14.73], [6.66, 10.376, 8.704], [6.28, 5.552, 6.54], [3.852, 8.416, 7.508], [5.303, 1.534, 5.452], [3.381, 3.003, 6.3], [5.571, 2.79, 7.878], [1.128, 8.597, 5.639], [0.541, 2.577, 13.022], [5.718, 0.02, 5.899], [2.946, 6.941, 5.548], [3.079, 2.346, 18.932], [9.26, 4.516, 16.784], [6.378, 9.189, 22.855], [4.83, 2.015, 14.688], [7.041, 3.8, 14.211], [6.375, 3.942, 22.856], [9.67, 5.134, 18.745], [8.128, 3.616, 24.667], [8.127, 8.868, 24.668], [4.625, 5.057, 23.15], [1.116, 5.007, 20.898], [1.064, 10.294, 21.02], [9.909, 1.19, 20.516], [9.876, 9.19, 22.851], [1.134, 1.174, 24.615], [8.126, 10.305, 23.142], [1.528, 3.795, 19.129], [2.709, 0.859, 20.354], [7.554, 4.008, 19.601], [9.879, 1.216, 22.66], [4.628, 1.174, 24.614], [2.874, 3.944, 22.857], [5.512, 0.402, 18.317], [10.044, 0.402, 14.123], [4.628, 10.304, 23.142], [6.196, 2.506, 19.752], [1.124, 3.614, 24.675], [5.175, 7.485, 17.034], [5.243, 5.775, 15.019], [6.377, 6.467, 22.665], [2.876, 7.72, 24.246], [8.056, 5.502, 20.997], [2.876, 2.467, 24.242], [6.077, 5.591, 17.013], [9.877, 2.47, 24.243], [9.232, 2.811, 15.559], [0.625, 9.067, 19.128], [1.122, 8.867, 24.669], [1.126, 5.055, 23.149], [9.954, 6.357, 20.404], [6.42, 5.833, 18.988], [2.879, 1.22, 22.654], [8.177, 0.156, 21.035], [2.907, 6.271, 20.525], [4.622, 3.614, 24.67], [6.076, 6.966, 20.578], [4.369, 3.885, 14.57], [9.88, 3.939, 22.856], [8.119, 1.177, 24.612], [2.688, 9.889, 18.968], [1.133, 6.427, 24.618], [1.125, 10.306, 23.141], [6.386, 8.867, 19.873], [2.881, 6.47, 22.662], [2.875, 9.195, 22.86], [9.876, 6.466, 22.665], [8.128, 6.426, 24.62], [1.299, 7.468, 20.278], [6.355, 0.401, 20.263], [6.375, 1.217, 22.656], [4.628, 8.864, 24.668], [6.377, 7.718, 24.247], [0.958, 4.057, 17.152], [1.174, 2.295, 20.46], [9.877, 7.722, 24.244], [4.727, 5.428, 21.116], [4.234, 7.63, 19.958], [6.374, 2.469, 24.24], [8.128, 5.056, 23.147], [4.627, 6.424, 24.624], [4.883, 3.938, 16.675], [9.013, 2.834, 19.985], [8.502, 2.07, 11.659], [0.855, 8.314, 17.33], [6.79, 7.356, 13.543], [4.62, 7.777, 14.957], [2.924, 5.102, 18.946], [0.632, 8.393, 14.644], [9.061, 9.121, 13.724], [10.163, 0.267, 18.83], [2.194, 9.421, 13.537], [7.542, 0.798, 13.926], [7.192, 5.586, 13.725], [9.916, 6.108, 10.662], [2.084, 6.418, 16.002], [4.941, 2.376, 18.008], [2.897, 8.817, 15.553], [4.578, 8.996, 18.392], [9.072, 2.233, 13.674], [3.55, 0.316, 12.914], [7.8, 5.791, 15.959], [8.518, 8.674, 15.362], [9.432, 8.027, 19.651], [5.09, 4.739, 12.684], [7.446, 3.908, 17.61], [4.532, 0.168, 21.028], [2.474, 4.106, 14.95], [5.491, 0.517, 13.355]]}, "structure_after_r2SCAN": {"cell_angstrom": [10.5, 10.5, 30.0], "elements": "O Si O Si O O O O O O Si O Si O O O O Si O Si O O O Si O O Si O O O O Si Si Si O O Si O Si O O O O O O O Si Si Si O Si O Si Si O Si O O O O Si O Si Si O O O O O O Si O O Hf O O O O O O O Hf O O Hf O O Hf Hf Hf Hf O O O O O Hf O O O O O Hf O Hf Hf Hf O Hf O Hf Hf O O O Hf O Hf Hf O O O O Hf O O O O O O Hf O O Hf O O Hf O O Hf Hf O O O O O O In O O U O In O U O O In O In U O O O O O O O O U", "tags": "10001100010110110101101110011001111100011100111000100111100001000000010011211212221112221112221121211221212112211211211221221222211222112112221111111111111111111111111111", "positions_angstrom": [[1.162, 3.129, 10.446], [8.499, 0.38, 6.548], [6.005, 5.307, 8.141], [9.253, 5.872, 7.084], [4.448, 4.016, 9.972], [6.985, 3.597, 10.005], [2.183, 1.842, 8.329], [8.112, 10.235, 7.992], [0.698, 2.908, 6.409], [6.214, 9.004, 9.361], [9.8, 2.844, 7.256], [8.847, 4.565, 12.546], [0.97, 1.86, 9.45], [5.594, 0.103, 7.522], [3.01, 3.508, 12.222], [9.089, 9.966, 11.799], [1.512, 9.627, 7.998], [6.416, 8.353, 10.809], [10.091, 1.973, 8.592], [9.208, 7.344, 9.869], [3.12, 5.884, 11.095], [7.318, 10.379, 5.536], [6.809, 1.028, 9.785], [3.994, 4.564, 11.416], [10.382, 5.221, 15.081], [7.854, 5.862, 6.251], [1.434, 7.113, 6.234], [0.803, 9.002, 12.074], [2.88, 8.276, 9.986], [1.994, 0.681, 5.969], [9.397, 4.352, 7.622], [-0.017, 9.756, 10.931], [1.367, 4.919, 15.651], [1.377, 3.544, 12.006], [5.891, 2.061, 11.935], [6.317, 9.496, 11.945], [5.011, 2.874, 6.334], [5.503, 6.865, 6.033], [4.252, 7.87, 6.041], [7.814, 7.523, 10.704], [3.47, 7.927, 12.749], [0.775, 0.544, 10.375], [9.069, 6.907, 8.347], [4.816, 9.271, 5.325], [10.053, 8.72, 9.779], [5.217, 7.282, 10.935], [1.504, 7.922, 15.836], [2.5, 8.381, 8.39], [2.096, 2.129, 6.725], [8.59, 2.023, 6.526], [3.616, 7.418, 11.199], [5.71, 4.23, 5.752], [5.738, 3.947, 9.017], [9.964, 5.726, 12.206], [9.318, 6.928, 13.089], [7.086, 2.196, 10.836], [0.914, 5.05, 12.397], [1.685, 7.072, 7.854], [0.053, 6.23, 6.116], [9.991, 10.393, 6.242], [1.025, 9.971, 6.468], [5.407, 9.619, 14.631], [6.66, 10.376, 8.704], [6.28, 5.552, 6.54], [3.852, 8.416, 7.508], [5.303, 1.534, 5.452], [3.381, 3.003, 6.3], [5.571, 2.79, 7.878], [1.128, 8.597, 5.639], [0.536, 2.566, 12.965], [5.718, 0.02, 5.899], [2.946, 6.941, 5.548], [3.067, 2.332, 18.753], [9.221, 4.586, 16.641], [6.321, 9.185, 22.627], [4.835, 1.986, 14.608], [7.059, 3.792, 14.107], [6.318, 3.938, 22.629], [9.526, 5.316, 18.49], [8.071, 3.612, 24.44], [8.07, 8.863, 24.44], [4.568, 5.052, 22.922], [1.054, 4.998, 20.659], [0.993, 10.291, 20.787], [9.866, 1.233, 20.272], [9.819, 9.186, 22.624], [1.077, 1.17, 24.387], [8.069, 10.301, 22.914], [1.509, 3.758, 18.973], [2.671, 0.843, 20.16], [7.551, 4.006, 19.375], [9.822, 1.211, 22.433], [4.571, 1.17, 24.386], [2.817, 3.939, 22.629], [5.483, 0.382, 18.085], [10.093, 0.423, 14.101], [4.571, 10.3, 22.915], [6.234, 2.481, 19.519], [1.068, 3.61, 24.447], [5.129, 7.469, 16.841], [5.205, 5.75, 14.845], [6.32, 6.462, 22.437], [2.819, 7.716, 24.019], [8.004, 5.478, 20.786], [2.819, 2.463, 24.014], [6.04, 5.596, 16.84], [9.82, 2.465, 24.015], [9.238, 2.775, 15.456], [0.563, 9.086, 18.967], [1.065, 8.863, 24.441], [1.07, 5.05, 22.922], [9.901, 6.405, 20.214], [6.39, 5.804, 18.786], [2.822, 1.216, 22.427], [8.144, 0.207, 20.791], [2.852, 6.271, 20.301], [4.565, 3.61, 24.443], [6.024, 6.94, 20.375], [4.337, 3.856, 14.449], [9.823, 3.935, 22.628], [8.063, 1.173, 24.384], [2.634, 9.889, 18.75], [1.076, 6.422, 24.391], [1.068, 10.302, 22.914], [6.329, 8.845, 19.652], [2.824, 6.466, 22.435], [2.818, 9.19, 22.632], [9.819, 6.462, 22.437], [8.072, 6.422, 24.392], [1.245, 7.474, 20.094], [6.315, 0.364, 20.039], [6.318, 1.212, 22.428], [4.571, 8.86, 24.44], [6.321, 7.714, 24.019], [0.883, 4.082, 17.012], [1.166, 2.28, 20.313], [9.82, 7.718, 24.016], [4.671, 5.424, 20.888], [4.182, 7.61, 19.724], [6.318, 2.465, 24.012], [8.072, 5.052, 22.92], [4.57, 6.419, 24.396], [4.852, 3.937, 16.502], [9.132, 2.92, 19.568], [8.512, 2.096, 11.613], [0.817, 8.191, 17.221], [6.759, 7.368, 13.449], [4.554, 7.749, 14.805], [2.879, 5.079, 18.734], [0.588, 8.387, 14.572], [9.126, 9.122, 13.69], [10.137, 0.301, 18.595], [2.172, 9.476, 13.477], [7.582, 0.756, 13.862], [7.174, 5.589, 13.587], [9.992, 6.182, 10.655], [2.088, 6.385, 15.798], [4.918, 2.35, 17.816], [2.852, 8.82, 15.457], [4.524, 8.999, 18.202], [9.065, 2.214, 13.624], [3.539, 0.33, 12.814], [7.762, 5.843, 15.744], [8.493, 8.786, 15.313], [9.365, 8.094, 19.526], [5.119, 4.742, 12.563], [7.415, 3.925, 17.369], [4.49, 0.148, 20.797], [2.44, 4.035, 14.845], [5.488, 0.5, 13.283]]}, "run_times": ["melt and quench of 2 cells with the learned potential PET-MAD, 64 runs (170 atoms): 2,720 to 5,560 s each on 4 vCPUs (AMD EPYC, Intel Xeon).", "r²SCAN relaxation, 128 runs (170 atoms): 458 to 3,159 s each on 16 vCPUs (AMD EPYC, Intel Xeon).", "HSE06 single point, 4 runs (170 atoms): 828 to 1,350 s each on 16 vCPUs (AMD EPYC, Intel Xeon)."]}